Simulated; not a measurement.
{"formula": "BaSr2Mg2In2", "space_group": "R-3m", "property": "Bader charges", "method": {"name": "r²SCAN, with Bader's analysis of the density", "program": "our DFT code", "known_error": "In our tests on over 100 crystals, our DFT code's and VASP's mean charges of an element differed by 0.01 e in the median, and by about 0.3 e at most, in perchlorates, where our DFT code's match a calculation with all the electrons."}, "notes": ["A Bader charge is not an oxidation state: in a salt it's usually smaller, and in an alloy it also counts how the atoms share the space.", "Our own script averages the atoms' charges, and gives any maximum of the density on a bond between two like atoms of a non-metal or metalloid to those atoms.", "Electrons between the atoms, as in an electride, count as an atom's unless the density has a maximum there."], "structure": {"cell": {"a": 5.233, "c": 32.042}, "sites": [["Ba", "3a", 0, 0, 0], ["Sr", "6c", 0, 0, 0.1286], ["Mg", "6c", 0, 0, 0.4072], ["In", "6c", 0, 0, 0.2535]], "relaxed_in": "r²SCAN", "starting_structure": "a calculated one from the Alexandria database"}, "values": {"mean_charges_e": {"Ba": 1.2, "Sr": 1.21, "Mg": 0.98, "In": -2.79}, "mean_basin_volumes_Å3": {"Ba": 33.9, "Sr": 25.5, "Mg": 17.1, "In": 67.1}}, "ground_state": {"method": "r²SCAN", "program": "our DFT code", "energy_above_hull_meV_per_atom": 39, "magnetic_order": "none"}, "run_times": {"this_property": ["Our DFT code, r²SCAN single point with Bader charges (7 atoms, 432 k-points): 25 s on 4 vCPUs (AMD EPYC)."]}}